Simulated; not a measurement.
{"formula": "YRuPtGe2", "space_group": "I-4m2", "property": "optical response and colour of a metal", "method": {"name": "r²SCAN", "program": "dft", "known_error": "In our tests on 21 metals, its reflectance near 633 nm missed the measured one by 4 percentage points in the median, but by 19 to 28 in copper, TiN and AuAl₂, and in an earlier test by 38 in VN."}, "notes": ["The spectrum is that of independent particles, without local fields or spin–orbit coupling. The free electrons' damping isn't calculated, but taken as 0.1 eV. The transitions between bands are smeared by 0.1 eV, and their lifetimes, which would smooth peaks and dips, are left out.", "A reflectance is a flat surface's at normal incidence, and the colour is that of its mirror reflection in daylight. They and ε are means over polarisations. The film is free-standing and has that mean ε, and the sunlight is AM1.5G. The sphere is far smaller than the wavelength, and a value for a range is a mean over photon energy. The dip is the lowest clear local minimum from 390 to 750 nm, and its place is only rough.", "The lowest plasmon is taken as the first energy at which ε₁ rises through zero with an ε₂ under 2, or under 5 if that zero is sharp. The strongest peak of energy loss can lie far higher. Over 8 eV ε₁ often grazes zero, so the plasmon can be many eV wide, and another zero could have counted. Its energy hasn't been tested against measurement."], "values": {"unscreened_plasma_energy_of_free_electrons_eV": 4.15, "least_unscreened_plasma_energy_over_polarisations_eV": 3.49, "polarisation_of_plasmon_and_onset": "along c", "lowest_plasmon_eV": 15.34, "interband_onset_eV": null, "reflectance_percent": {"450 nm": 40, "550 nm": 43, "633 nm": 54, "650 nm": 54}, "permittivity_at_633_nm": {"ε1": -0.53, "ε2": 21}, "dip_in_reflectance": {"wavelength_nm": 420, "reflectance_percent": 37}, "interband_ε2": {"0.5 eV": 35, "0.75 eV": 33, "1 eV": 25, "1.25 eV": 20, "1.5 eV": 19, "2 eV": 19, "3 eV": 10, "5 eV": 9.8}, "plasmonic_quality_−ε1/ε2_at_633_nm": 0.03, "colour_CIELAB": {"L*": 73, "a*": 6, "b*": 6, "C*": 9}, "sunlight_absorbed_by_an_opaque_piece_percent": 47, "daylight_through_a_10_nm_film_percent": 32, "width_of_hyperbolic_range_eV": 0.0, "absorption_of_a_small_sphere_in_water_um2_per_um3": {"400 to 700 nm": 17, "700 to 1350 nm": 5.7}, "mean_interband_ε2_from_800_to_2500_nm": 26}, "structure": {"cell": {"a": 4.133, "c": 10.361}, "sites": [["Y", "2a", 0, 0, 0], ["Ru", "2c", 0, 0.5, 0.25], ["Pt", "2d", 0, 0.5, 0.75], ["Ge", "4e", 0, 0, 0.3795]], "relaxed_in": "r²SCAN", "starting_structure": "a calculated one from the Alexandria database"}, "ground_state": {"method": "r²SCAN", "program": "dft", "energy_above_hull_meV_per_atom": 29, "magnetic_order": "none"}, "notes_on_the_results": {"notes": ["The free electrons' plasma energy is 4.15 eV (3.5 across c and 5.2 along c). The plasmon is given for light polarised along c, where the crystal conducts best. That polarisation's ε₁ first rises through zero at 2.14 eV, but with an ε₂ of 7.1 that is too damped to count as a plasmon. The lowest zero that is sharp, or has little loss, is the plasmon at 15.34 eV.", "Up to 8 eV, the mean ε₂ of the transitions between bands has a local peak of 36 at 0.6 eV. For light polarised along c, the ε₂ of the transitions between bands is already over 1 at 0.3 eV, the lowest energy that is looked at, so no onset is given. A clear window, in which it stays under 1 just above the plasmon, is looked for only where the plasmon lies under 5 eV.", "At 633 nm, by axis, ε is 0.41 + 26i across c and −2.4 + 9.6i along c. Depending on the polarisation, it reflects 58% across c and 48% along c, a contrast of 10 points.", "The absorption of a small sphere of it in water has no strong, clear peak between 0.5 and 5 eV, but rises to 44 μm² per μm³ by 5 eV. The sphere's plasmon needs ε₁ near −3.5 and a small ε₂.", "From 0.66 eV to 1.96 eV, ε₁ is negative for one polarisation and positive for another, and that is the widest of several such stretches. But to count as hyperbolic it has to be larger in size than ε₂ in both, and no such range is 0.05 eV wide. Within that stretch it comes nearest at 0.92 eV, where ε is 15 + 22i across c and −43 + 36i along c."]}, "run_times": {"this_property": ["r²SCAN single point with independent-particle optics (5 atoms, 864 k-points, 79 bands, k·p interpolation between the k-points): 71 s on 4 vCPUs (AMD EPYC)."]}}